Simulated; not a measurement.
{"material": "amorphous SiZrO₄ on Si", "family": "amorphous insulators on silicon, germanium and other cubic channels", "design": {"channel": "Si", "host": "Si", "guest": "Zr", "share": 0.5, "nitrogen": 0}, "what": "one periodic stack of amorphous SiZrO₄ and Si(001), with two interfaces", "formula": "Zr20O96Si108", "method": "A stack is periodic, with two abrupt interfaces on Si(001), and has no native oxide, interlayer, hydrogen or fixed charge. The insulator has just enough extra anions to take the electrons of the faces' cut bonds. The insulator was melted and quenched between the faces by the learned potential PET-MAD, with every mass set to 25 u, under restraints that keep the channel whole, its back bonds free of anions, the anions apart and the film unpolarised. Then r²SCAN relaxed it for up to about eight steps at one k-point, with the channel's inner planes held, and lined up the two sides by the potentials at their atoms. The insulator's edges are medians over 6 cells of the glass alone, which PET-MAD quenched and r²SCAN relaxed. They are from PBE0 with 1/ε∞ of exact exchange, in one snapshot of PET-MAD's zero-point and 300 K vibrations. The channel's edges are HSE06's at r²SCAN's lattice, with the valence edge raised as spin–orbit coupling raises r²SCAN's. The code is our DFT code, but for the channel's lattice and spin–orbit shift and the glass's ε∞, which are VASP's.", "check_against_measurements": {"summary": "This method failed its check, against internal photoemission from one group on 12 channels and photoemission from seven groups on silicon. Between channels, a change in the insulator's conduction edge over the channel's valence edge was 0.68 eV off (root mean square), where 0.5 was allowed and predicting no change gives 0.70. A change of insulator was 0.69 eV off for electrons, against 0.64, and 0.87 for holes, against 0.92. Without silica, both were about twice as far off as predicting no change. Against internal photoemission, the conduction edges of insulators other than silica lay 0.5 eV too low on silicon, on average, and 0.5 eV too high on germanium. Barriers for holes were 0.7 eV too high on average, and Al₂O₃'s and HfO₂'s on silicon 0.9 to 2.3 eV too high. Nine of the alloy channels weren't compared, SiGe among them. The channel's gap, which the barrier for electrons subtracts, is unchecked, as are the density, the permittivity and the bonds.", "properties": {}}, "caveats": ["The potential feels no long-range field, and it sets where the ions near the interface end up, and so the interface's dipole. Melting eight pairs again in r²SCAN moved their mean barriers by up to 0.7 eV, and the standard errors leave that out.", "A stack has a gap if r²SCAN gives it over 0.3 eV at its one k-point. The others are averaged in, and the mean is unsound if they are the majority.", "By our own rule, a cell is partly crystallised if its cations' strongest Bragg peak is over half a perfect crystal's. Glassy ones have 0.15 to 0.4 of it, and some lie between.", "The hybrid's gaps of these glasses can miss those of real films by about 2 eV either way. Silica's is 9.9 eV against a measured 8.9 (Afanas'ev and Stesmans, 2000)."], "against_photoemission": "This very pair wasn't compared. In the check's Si₀.₆Hf₀.₄O₂ on Si, the insulator's conduction edge over the channel's valence edge is 0.28 eV above one group's measured value, and the barrier for holes is 1.22 eV above one group's measured value. In the check's SiO₂ on Si, the insulator's conduction edge over the channel's valence edge is 0.11 eV below the median of 3 series of measurements (whose values span 0.2 eV), and the barrier for holes is 1.13 eV above the median of 5 series of measurements (whose values span 0.5 eV). In the check's ZrO₂ on Si, the insulator's conduction edge over the channel's valence edge is 0.57 eV below the median of 3 series of measurements (whose values span 1.0 eV), and the barrier for holes is 0.30 eV above the median of 3 series of measurements (whose values span 0.6 eV). This design may miss by another amount.", "this_stack": {"electron_barrier_ev": 1.858, "hole_barrier_ev": 4.334, "r2scan_gap_at_one_k_point_ev": 1.104}, "mean_of_all_stacks": {"electron_barrier_ev": 1.685, "hole_barrier_ev": 4.507, "percent_with_a_gap": 90.0}, "partly_crystallised": false, "strongest_bragg_peak_of_the_cations": 0.19, "mean_atom_of_the_channel_faces": {"bonds_to_insulator_anions": 2.0, "bonds_to_insulator_cations": 0.0, "bonds_along_the_face": 0.0, "share_with_under_four_bonds": 0.0}, "largest_force_left_ev_angstrom": 0.068, "quench_ps": 13.8, "structure_from_learned_potential": {"lattice_angstrom": [[10.88, 0.0, 0.0], [0.0, 10.88, 0.0], [0.0, 0.0, 32.127]], "sites_fractional": [["Si", 0.0038, 0.0232, 0.4241], ["Si", 0.2237, 0.2121, 0.4207], ["Si", 0.9823, 0.4804, 0.4185], ["Si", 0.2891, 0.7752, 0.431], ["Si", 0.503, 0.9765, 0.4253], ["Si", 0.7735, 0.2794, 0.4256], ["Si", 0.5227, 0.5163, 0.424], ["Si", 0.7316, 0.7223, 0.4231], ["Si", 0.1256, 0.3665, 0.38], ["Si", 0.3804, 0.1134, 0.3827], ["Si", 0.1254, 0.8713, 0.3883], ["Si", 0.3754, 0.6256, 0.3842], ["Si", 0.6255, 0.3738, 0.3818], ["Si", 0.8712, 0.1312, 0.3804], ["Si", 0.629, 0.8668, 0.3798], ["Si", 0.8735, 0.6224, 0.379], ["Si", 0.9982, 0.2495, 0.3372], ["Si", 0.2479, 0.994, 0.3406], ["Si", 0.0036, 0.7516, 0.3408], ["Si", 0.2502, 0.5006, 0.3404], ["Si", 0.4985, 0.247, 0.3402], ["Si", 0.749, 1.0, 0.3392], ["Si", 0.4979, 0.747, 0.3387], ["Si", 0.7478, 0.4977, 0.3378], ["Si", 0.125, 0.125, 0.2963], ["Si", 0.375, 0.375, 0.2963], ["Si", 0.125, 0.625, 0.2963], ["Si", 0.375, 0.875, 0.2963], ["Si", 0.625, 0.125, 0.2963], ["Si", 0.875, 0.375, 0.2963], ["Si", 0.625, 0.625, 0.2963], ["Si", 0.875, 0.875, 0.2963], ["Si", 0.0, 0.0, 0.254], ["Si", 0.25, 0.25, 0.254], ["Si", 0.0, 0.5, 0.254], ["Si", 0.25, 0.75, 0.254], ["Si", 0.5, 0.0, 0.254], ["Si", 0.75, 0.25, 0.254], ["Si", 0.5, 0.5, 0.254], ["Si", 0.75, 0.75, 0.254], ["Si", 0.125, 0.375, 0.2117], ["Si", 0.375, 0.125, 0.2117], ["Si", 0.125, 0.875, 0.2117], ["Si", 0.375, 0.625, 0.2117], ["Si", 0.625, 0.375, 0.2117], ["Si", 0.875, 0.125, 0.2117], ["Si", 0.625, 0.875, 0.2117], ["Si", 0.875, 0.625, 0.2117], ["Si", 0.0, 0.25, 0.1693], ["Si", 0.25, 0.0, 0.1693], ["Si", 0.0, 0.75, 0.1693], ["Si", 0.25, 0.5, 0.1693], ["Si", 0.5, 0.25, 0.1693], ["Si", 0.75, 0.0, 0.1693], ["Si", 0.5, 0.75, 0.1693], ["Si", 0.75, 0.5, 0.1693], ["Si", 0.125, 0.125, 0.127], ["Si", 0.375, 0.375, 0.127], ["Si", 0.125, 0.625, 0.127], ["Si", 0.375, 0.875, 0.127], ["Si", 0.625, 0.125, 0.127], ["Si", 0.875, 0.375, 0.127], ["Si", 0.625, 0.625, 0.127], ["Si", 0.875, 0.875, 0.127], ["Si", 0.0053, 0.9983, 0.0826], ["Si", 0.2515, 0.2469, 0.084], ["Si", 0.0014, 0.4972, 0.0837], ["Si", 0.2485, 0.7497, 0.0819], ["Si", 0.5021, 0.9989, 0.0862], ["Si", 0.7536, 0.2497, 0.0838], ["Si", 0.4895, 0.5111, 0.0867], ["Si", 0.7537, 0.7465, 0.0877], ["Si", 0.1277, 0.3744, 0.0406], ["Si", 0.3815, 0.1178, 0.0427], ["Si", 0.1275, 0.8702, 0.0364], ["Si", 0.374, 0.63, 0.0376], ["Si", 0.6189, 0.386, 0.0499], ["Si", 0.8839, 0.1269, 0.0396], ["Si", 0.6306, 0.8723, 0.0481], ["Si", 0.8747, 0.6264, 0.0442], ["Si", 0.0415, 0.2207, 0.9972], ["Si", 0.2574, 0.0044, 0.9955], ["Si", 0.9658, 0.7671, 0.9984], ["Si", 0.2682, 0.4776, 0.9969], ["Si", 0.4809, 0.2796, 0.0084], ["Si", 0.7662, 0.9777, 0.0057], ["Si", 0.5298, 0.7436, 0.0016], ["Si", 0.7215, 0.5254, 0.0067], ["O", 0.8102, 0.2181, 0.9309], ["O", 0.0475, 0.547, 0.4574], ["O", 0.1433, 0.3464, 0.6763], ["O", 0.313, 0.0592, 0.5914], ["Si", 0.2233, 0.5301, 0.75], ["O", 0.4121, 0.2497, 0.548], ["Zr", 0.6966, 0.0249, 0.685], ["O", 0.7634, 0.447, 0.9665], ["O", 0.3449, 0.2068, 0.8809], ["O", 0.1137, 0.0316, 0.8822], ["Si", 0.5343, 0.8027, 0.7388], ["O", 0.0295, 0.225, 0.6134], ["O", 0.36, 0.7395, 0.8451], ["O", 0.7335, 0.2424, 0.4736], ["Si", 0.9845, 0.6383, 0.9087], ["Zr", 0.3631, 0.364, 0.5036], ["Zr", 0.9037, 0.1071, 0.5948], ["O", 0.9645, 0.2656, 0.7227], ["Zr", 0.0796, 0.0106, 0.82], ["O", 0.7003, 0.8778, 0.646], ["O", 0.2989, 0.9887, 0.9461], ["O", 0.6138, 0.1665, 0.8978], ["Si", 0.7823, 0.1542, 0.8146], ["O", 0.6905, 0.2754, 0.8101], ["O", 0.7591, 0.3929, 0.8742], ["Si", 0.3103, 0.9138, 0.5883], ["O", 0.4464, 0.8591, 0.5992], ["Si", 0.2459, 0.576, 0.906], ["O", 0.7845, 0.9801, 0.9016], ["O", 0.9619, 0.6973, 0.5324], ["O", 0.8392, 0.1514, 0.5398], ["O", 0.739, 0.1431, 0.6276], ["Si", 0.3933, 0.2912, 0.7553], ["O", 0.1745, 0.6739, 0.5538], ["O", 0.7091, 0.4354, 0.7245], ["O", 0.2041, 0.886, 0.8018], ["O", 0.6241, 0.6222, 0.4342], ["O", 0.9588, 0.4929, 0.907], ["O", 0.1742, 0.1709, 0.8099], ["O", 0.628, 0.3572, 0.6533], ["O", 0.2779, 0.8805, 0.5397], ["Si", 0.0323, 0.3891, 0.706], ["Zr", 0.5143, 0.1281, 0.8467], ["O", 0.0864, 0.4685, 0.7455], ["O", 0.8662, 0.8764, 0.9878], ["Zr", 0.9381, 0.3162, 0.8945], ["O", 0.736, 0.5397, 0.5201], ["O", 0.681, 0.3222, 0.5745], ["O", 0.4204, 0.82, 0.7717], ["O", 0.9064, 0.6674, 0.7232], ["Si", 0.7118, 0.4176, 0.8267], ["O", 0.4304, 0.2484, 0.8035], ["Si", 0.9186, 0.6229, 0.6749], ["O", 0.6242, 0.6978, 0.5912], ["O", 0.3582, 0.6693, 0.9178], ["O", 0.2644, 0.5788, 0.7052], ["O", 0.5952, 0.0244, 0.4613], ["Zr", 0.7789, 0.7195, 0.5289], ["Zr", 0.1948, 0.1477, 0.9161], ["O", 0.4894, 0.3584, 0.7258], ["O", 0.4221, 0.6851, 0.5417], ["O", 0.8762, 0.0465, 0.6942], ["O", 0.3361, 0.1712, 0.7342], ["O", 0.4967, 0.828, 0.9619], ["Zr", 0.784, 0.8553, 0.8596], ["Si", 0.6393, 0.2551, 0.6168], ["Si", 0.3043, 0.7733, 0.7996], ["Si", 0.6223, 0.3331, 0.7032], ["O", 0.4799, 0.4571, 0.4678], ["O", 0.2593, 0.7172, 0.4775], ["O", 0.4808, 0.7377, 0.6974], ["Si", 0.9335, 0.1227, 0.7326], ["O", 0.2853, 0.2608, 0.4629], ["O", 0.5989, 0.9326, 0.7273], ["O", 0.3949, 0.8793, 0.4412], ["O", 0.9931, 0.9532, 0.5894], ["O", 0.9962, 0.6927, 0.9562], ["Si", 0.2865, 0.7359, 0.527], ["O", 0.5837, 0.7553, 0.8783], ["O", 0.2154, 0.8363, 0.6179], ["O", 0.1255, 0.6515, 0.8907], ["O", 0.8362, 0.1177, 0.77], ["O", 0.8954, 0.1885, 0.8456], ["O", 0.3042, 0.4905, 0.8682], ["Si", 0.7304, 0.7488, 0.6248], ["Zr", 0.2193, 0.0376, 0.7187], ["Zr", 0.4858, 0.5926, 0.8648], ["O", 0.2413, 0.643, 0.7828], ["O", 0.915, 0.9985, 0.4638], ["O", 0.2758, 0.2744, 0.6162], ["Zr", 0.038, 0.7772, 0.5904], ["O", 0.3991, 0.6358, 0.6224], ["Zr", 0.2582, 0.3086, 0.8364], ["O", 0.1655, 0.1088, 0.6669], ["O", 0.5346, 0.484, 0.9107], ["O", 0.116, 0.1175, 0.4364], ["O", 0.1557, 0.1186, 0.9861], ["Zr", 0.7826, 0.3651, 0.525], ["O", 0.6514, 0.1892, 0.7092], ["O", 0.217, 0.5042, 0.9498], ["O", 0.0374, 0.2527, 0.9474], ["O", 0.2294, 0.4603, 0.5226], ["O", 0.7759, 0.6445, 0.6583], ["O", 0.0539, 0.0468, 0.7503], ["O", 0.3658, 0.3643, 0.9917], ["O", 0.5085, 0.1814, 0.617], ["O", 0.6372, 0.7137, 0.7611], ["Zr", 0.7585, 0.0343, 0.4946], ["O", 0.882, 0.7201, 0.8843], ["Zr", 0.7627, 0.5875, 0.75], ["O", 0.1212, 0.2961, 0.8786], ["Si", 0.3784, 0.1923, 0.5925], ["O", 0.2973, 0.4058, 0.771], ["O", 0.8105, 0.5021, 0.8026], ["O", 0.4407, 0.9793, 0.8636], ["Zr", 0.4286, 0.8405, 0.9043], ["O", 0.731, 0.9054, 0.5338], ["O", 0.0212, 0.6874, 0.6458], ["O", 0.5608, 0.2534, 0.9678], ["O", 0.878, 0.3846, 0.438], ["O", 0.7824, 0.7689, 0.4673], ["Si", 0.7252, 0.0975, 0.9244], ["Si", 0.4743, 0.7134, 0.589], ["O", 0.6284, 0.6344, 0.9903], ["Zr", 0.3176, 0.7214, 0.6711], ["O", 0.6848, 0.0392, 0.9687], ["Si", 0.1528, 0.238, 0.6416], ["O", 0.6814, 0.0466, 0.8275], ["O", 0.9536, 0.4094, 0.5367], ["O", 0.9416, 0.4747, 0.6786], ["O", 0.9169, 0.9162, 0.8258], ["Zr", 0.6509, 0.3597, 0.9277], ["O", 0.2654, 0.8754, 0.7026], ["Zr", 0.0658, 0.5403, 0.518], ["O", 0.5815, 0.4904, 0.825], ["O", 0.8428, 0.7549, 0.592]]}, "structure_after_r2scan": {"lattice_angstrom": [[10.88, 0.0, 0.0], [0.0, 10.88, 0.0], [0.0, 0.0, 32.127]], "sites_fractional": [["Si", 0.0059, 0.0254, 0.423], ["Si", 0.2228, 0.2151, 0.4195], ["Si", 0.9818, 0.4801, 0.4175], ["Si", 0.2879, 0.7779, 0.4288], ["Si", 0.5014, 0.9774, 0.4234], ["Si", 0.7733, 0.2805, 0.4237], ["Si", 0.5237, 0.5191, 0.4227], ["Si", 0.7313, 0.7243, 0.421], ["Si", 0.1251, 0.3676, 0.3793], ["Si", 0.3798, 0.1162, 0.3826], ["Si", 0.1253, 0.8728, 0.3879], ["Si", 0.3746, 0.6264, 0.3838], ["Si", 0.625, 0.3751, 0.3812], ["Si", 0.872, 0.1314, 0.3799], ["Si", 0.6287, 0.8687, 0.3789], ["Si", 0.8743, 0.6232, 0.3787], ["Si", 0.9983, 0.25, 0.3366], ["Si", 0.2485, 0.9952, 0.3403], ["Si", 0.004, 0.7522, 0.3402], ["Si", 0.2503, 0.501, 0.3398], ["Si", 0.4985, 0.2477, 0.3397], ["Si", 0.7496, 0.0007, 0.3385], ["Si", 0.4981, 0.7471, 0.3382], ["Si", 0.7485, 0.4983, 0.3374], ["Si", 0.125, 0.125, 0.2963], ["Si", 0.375, 0.375, 0.2963], ["Si", 0.125, 0.625, 0.2963], ["Si", 0.375, 0.875, 0.2963], ["Si", 0.625, 0.125, 0.2963], ["Si", 0.875, 0.375, 0.2963], ["Si", 0.625, 0.625, 0.2963], ["Si", 0.875, 0.875, 0.2963], ["Si", 0.0, 0.0, 0.254], ["Si", 0.25, 0.25, 0.254], ["Si", 0.0, 0.5, 0.254], ["Si", 0.25, 0.75, 0.254], ["Si", 0.5, 0.0, 0.254], ["Si", 0.75, 0.25, 0.254], ["Si", 0.5, 0.5, 0.254], ["Si", 0.75, 0.75, 0.254], ["Si", 0.125, 0.375, 0.2117], ["Si", 0.375, 0.125, 0.2117], ["Si", 0.125, 0.875, 0.2117], ["Si", 0.375, 0.625, 0.2117], ["Si", 0.625, 0.375, 0.2117], ["Si", 0.875, 0.125, 0.2117], ["Si", 0.625, 0.875, 0.2117], ["Si", 0.875, 0.625, 0.2117], ["Si", 0.0, 0.25, 0.1693], ["Si", 0.25, 0.0, 0.1693], ["Si", 0.0, 0.75, 0.1693], ["Si", 0.25, 0.5, 0.1693], ["Si", 0.5, 0.25, 0.1693], ["Si", 0.75, 0.0, 0.1693], ["Si", 0.5, 0.75, 0.1693], ["Si", 0.75, 0.5, 0.1693], ["Si", 0.125, 0.125, 0.127], ["Si", 0.375, 0.375, 0.127], ["Si", 0.125, 0.625, 0.127], ["Si", 0.375, 0.875, 0.127], ["Si", 0.625, 0.125, 0.127], ["Si", 0.875, 0.375, 0.127], ["Si", 0.625, 0.625, 0.127], ["Si", 0.875, 0.875, 0.127], ["Si", 0.0046, 0.9993, 0.0823], ["Si", 0.2501, 0.2482, 0.0837], ["Si", 0.9998, 0.4989, 0.0837], ["Si", 0.2475, 0.7502, 0.0818], ["Si", 0.5007, 0.0005, 0.086], ["Si", 0.7521, 0.2512, 0.0837], ["Si", 0.4904, 0.5101, 0.0863], ["Si", 0.7522, 0.7478, 0.0873], ["Si", 0.1251, 0.3765, 0.04], ["Si", 0.3805, 0.1203, 0.0418], ["Si", 0.1255, 0.8702, 0.0356], ["Si", 0.3728, 0.6302, 0.0375], ["Si", 0.6186, 0.386, 0.0483], ["Si", 0.8814, 0.1283, 0.0392], ["Si", 0.6284, 0.8741, 0.0475], ["Si", 0.8729, 0.6269, 0.0434], ["Si", 0.0379, 0.2234, 0.9972], ["Si", 0.2534, 0.0081, 0.9957], ["Si", 0.9623, 0.7691, 0.9979], ["Si", 0.2667, 0.479, 0.9966], ["Si", 0.478, 0.2818, 0.007], ["Si", 0.7647, 0.9786, 0.0053], ["Si", 0.5277, 0.7444, 0.0016], ["Si", 0.7189, 0.5287, 0.0056], ["O", 0.8059, 0.2243, 0.9307], ["O", 0.048, 0.5474, 0.4564], ["O", 0.1376, 0.3529, 0.6731], ["O", 0.3093, 0.0613, 0.5912], ["Si", 0.2191, 0.5356, 0.7477], ["O", 0.4065, 0.2485, 0.546], ["Zr", 0.6928, 0.0301, 0.6829], ["O", 0.7604, 0.4531, 0.9644], ["O", 0.3421, 0.2117, 0.8794], ["O", 0.1141, 0.0369, 0.8809], ["Si", 0.5319, 0.8065, 0.7366], ["O", 0.0316, 0.2271, 0.6103], ["O", 0.3573, 0.7439, 0.8424], ["O", 0.7308, 0.2423, 0.4715], ["Si", 0.9806, 0.6447, 0.9073], ["Zr", 0.3636, 0.369, 0.5023], ["Zr", 0.9032, 0.1106, 0.5917], ["O", 0.9612, 0.2697, 0.7202], ["Zr", 0.0789, 0.0175, 0.8193], ["O", 0.6983, 0.8836, 0.6435], ["O", 0.2953, 0.9945, 0.9458], ["O", 0.612, 0.1669, 0.8967], ["Si", 0.7782, 0.1579, 0.8142], ["O", 0.6825, 0.277, 0.81], ["O", 0.7536, 0.3965, 0.8733], ["Si", 0.3063, 0.9163, 0.5866], ["O", 0.4423, 0.8616, 0.598], ["Si", 0.2418, 0.5809, 0.9054], ["O", 0.7876, 0.9881, 0.9007], ["O", 0.9608, 0.6988, 0.5308], ["O", 0.8398, 0.1542, 0.5373], ["O", 0.74, 0.1495, 0.6259], ["Si", 0.3873, 0.2963, 0.7541], ["O", 0.1726, 0.6786, 0.5522], ["O", 0.7012, 0.4406, 0.7217], ["O", 0.2029, 0.8932, 0.7989], ["O", 0.6239, 0.6257, 0.4335], ["O", 0.9534, 0.4992, 0.9049], ["O", 0.1684, 0.1788, 0.8085], ["O", 0.6209, 0.3606, 0.6505], ["O", 0.2763, 0.8849, 0.5379], ["Si", 0.0273, 0.3938, 0.7033], ["Zr", 0.5104, 0.1327, 0.8459], ["O", 0.0819, 0.4754, 0.7421], ["O", 0.863, 0.8779, 0.9861], ["Zr", 0.9344, 0.3213, 0.8944], ["O", 0.7364, 0.542, 0.5181], ["O", 0.6787, 0.3245, 0.5716], ["O", 0.415, 0.821, 0.7683], ["O", 0.8978, 0.6694, 0.7212], ["Si", 0.707, 0.4196, 0.826], ["O", 0.4248, 0.2541, 0.802], ["Si", 0.9111, 0.6258, 0.6728], ["O", 0.6206, 0.7031, 0.5892], ["O", 0.3542, 0.6756, 0.9157], ["O", 0.2651, 0.5833, 0.7034], ["O", 0.5939, 0.0244, 0.4599], ["Zr", 0.7781, 0.7228, 0.526], ["Zr", 0.1923, 0.1519, 0.9164], ["O", 0.4822, 0.3619, 0.7234], ["O", 0.4198, 0.6902, 0.5395], ["O", 0.8711, 0.0499, 0.6939], ["O", 0.3305, 0.1759, 0.7329], ["O", 0.4927, 0.8296, 0.9618], ["Zr", 0.7821, 0.8647, 0.8582], ["Si", 0.6381, 0.2582, 0.614], ["Si", 0.3004, 0.7776, 0.7973], ["Si", 0.6146, 0.3377, 0.7005], ["O", 0.4826, 0.4596, 0.4669], ["O", 0.2557, 0.7208, 0.4757], ["O", 0.4826, 0.7417, 0.6945], ["Si", 0.9297, 0.128, 0.7318], ["O", 0.2833, 0.271, 0.4611], ["O", 0.5955, 0.9372, 0.7255], ["O", 0.3938, 0.8808, 0.44], ["O", 0.9919, 0.9561, 0.5868], ["O", 0.9914, 0.6977, 0.9546], ["Si", 0.2834, 0.7399, 0.5249], ["O", 0.5792, 0.7613, 0.8775], ["O", 0.2121, 0.8384, 0.616], ["O", 0.1219, 0.656, 0.8895], ["O", 0.8319, 0.1281, 0.769], ["O", 0.8907, 0.1945, 0.8451], ["O", 0.2993, 0.4953, 0.8674], ["Si", 0.7273, 0.7542, 0.6221], ["Zr", 0.2158, 0.04, 0.7179], ["Zr", 0.4831, 0.5986, 0.8635], ["O", 0.2329, 0.6496, 0.7803], ["O", 0.9171, 0.9984, 0.4628], ["O", 0.2779, 0.2767, 0.6159], ["Zr", 0.0342, 0.7798, 0.5884], ["O", 0.3975, 0.6373, 0.6202], ["Zr", 0.254, 0.315, 0.8362], ["O", 0.1616, 0.1141, 0.6664], ["O", 0.5297, 0.4887, 0.9088], ["O", 0.1162, 0.1209, 0.4363], ["O", 0.1509, 0.121, 0.9853], ["Zr", 0.7828, 0.367, 0.5218], ["O", 0.646, 0.1942, 0.7067], ["O", 0.2145, 0.5107, 0.9495], ["O", 0.0342, 0.2572, 0.9468], ["O", 0.2313, 0.4672, 0.5216], ["O", 0.7702, 0.6487, 0.6553], ["O", 0.0495, 0.0522, 0.7492], ["O", 0.3635, 0.3661, 0.989], ["O", 0.509, 0.1807, 0.6143], ["O", 0.6342, 0.7188, 0.7599], ["Zr", 0.7583, 0.0348, 0.4918], ["O", 0.8807, 0.7276, 0.8818], ["Zr", 0.7571, 0.5887, 0.7493], ["O", 0.1171, 0.3008, 0.8777], ["Si", 0.377, 0.1934, 0.5909], ["O", 0.2917, 0.4116, 0.769], ["O", 0.8081, 0.4985, 0.8006], ["O", 0.4383, 0.9839, 0.8625], ["Zr", 0.4267, 0.8455, 0.9045], ["O", 0.7309, 0.9084, 0.5322], ["O", 0.015, 0.6903, 0.6442], ["O", 0.5546, 0.2544, 0.9654], ["O", 0.8767, 0.386, 0.4378], ["O", 0.7825, 0.7734, 0.4653], ["Si", 0.7232, 0.1021, 0.9242], ["Si", 0.4712, 0.7167, 0.5868], ["O", 0.6263, 0.6371, 0.9883], ["Zr", 0.3181, 0.7253, 0.6687], ["O", 0.6833, 0.0411, 0.9679], ["Si", 0.1517, 0.2413, 0.6399], ["O", 0.6796, 0.0481, 0.8266], ["O", 0.9534, 0.4093, 0.5346], ["O", 0.9336, 0.4773, 0.6763], ["O", 0.9144, 0.927, 0.8241], ["Zr", 0.6459, 0.3647, 0.9274], ["O", 0.2669, 0.8814, 0.6992], ["Zr", 0.0657, 0.5415, 0.5167], ["O", 0.5793, 0.4968, 0.8229], ["O", 0.84, 0.7594, 0.5897]]}, "definitions": "The barrier for holes is the channel's valence edge less the insulator's, and that for electrons is the insulator's conduction edge less the channel's. By our own rule, the glass's valence edge passes over one filled level for every 20 anions, which in oxides usually puts it 0.2 to 0.7 eV under the highest, and with nitrogen can put it further. Its conduction edge passes over up to as many empty levels that are spread over fewer than ten atoms.", "run_times": ["r²SCAN and HSE06 on the channel's crystal in our DFT code (8 atoms): 26 s on 16 vCPUs (Intel Xeon).", "melt, quench and vibrations of the glass with PET-MAD, 6 runs (108 atoms): 3,154 to 3,234 s each on 4 vCPUs (AMD EPYC).", "r²SCAN relaxation of the glass in our DFT code, 6 runs (108 atoms): 109 to 678 s each on 16 vCPUs (AMD EPYC, Intel Xeon).", "levels of the glass in our DFT code, once with HSE06 and twice with dielectric-dependent PBE0, 6 runs (108 atoms): 219 to 726 s each on 16 vCPUs (AMD EPYC, Intel Xeon).", "melt and quench of the insulator on the channel with PET-MAD, 10 runs (224 atoms): 966 to 2,004 s each on 16 vCPUs (AMD EPYC, Intel Xeon).", "r²SCAN relaxation of the stack in our DFT code, 10 runs (224 atoms): 88 to 419 s each on 16 vCPUs (AMD EPYC, Intel Xeon)."]}